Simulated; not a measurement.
{"formula": "CsBi4Te6", "space_group": "C2/m", "property": "relaxed structure and ground state", "method": {"name": "optB88-vdW", "program": "VASP 6.6.1", "in_general": "The crystal is relaxed with density functional theory in VASP, a plane-wave PAW code, using optB88-vdW, a nonlocal van der Waals functional, with spin. DFT starts from a learned potential's guess (PET-MAD or PET-OMat) where that lies near the starting structure, and from the starting structure too where the guess goes far. A few collinear magnetic orders are tried wherever a moment survives, and the relaxation keeps the starting symmetry unless such an order lowers it. All this is at 0 K, for perfectly ordered crystals, without zero-point energy, spin–orbit coupling or a Hubbard U. VASP gives the energies, forces and stresses, and our own optimiser moves the atoms and the cell, with the stress corrected for the finite cutoff.", "caveats": ["Spin–orbit coupling, which is left out, may narrow or close this gap. In our tests on 266 insulators with bismuth, pooled over methods from PBE and r²SCAN to hybrids and G₀W₀, it took 0.45 eV off the gap in the median, and up to 1.7."]}, "values": {"volume_Å3_per_atom": 37.9, "density_g_per_cm3": 6.91, "formation_energy_eV_per_atom": -0.385, "band_gap_eV": 0.34, "least_direct_gap_eV": 0.37, "magnetic_order": "none"}, "structure": {"cell": {"a": 52.474, "b": 4.45, "c": 14.569, "beta": 101.33}, "sites": [["Cs", "4i", 0.0544, 0, 0.0123], ["Cs", "4i", 0.3129, 0, 0.9823], ["Bi", "4i", 0.0148, 0, 0.2925], ["Bi", "4i", 0.0405, 0, 0.6397], ["Bi", "4i", 0.136, 0, 0.2508], ["Bi", "4i", 0.1634, 0, 0.5925], ["Bi", "4i", 0.2643, 0, 0.2407], ["Bi", "4i", 0.2874, 0, 0.5893], ["Bi", "4i", 0.3847, 0, 0.2206], ["Bi", "4i", 0.4106, 0, 0.56], ["Te", "4i", 0.0806, 0, 0.2877], ["Te", "4i", 0.1054, 0, 0.6021], ["Te", "4i", 0.1247, 0, 0.9225], ["Te", "4i", 0.2024, 0, 0.256], ["Te", "4i", 0.2251, 0, 0.5757], ["Te", "4i", 0.2392, 0, 0.9015], ["Te", "4i", 0.324, 0, 0.2568], ["Te", "4i", 0.3462, 0, 0.5719], ["Te", "4i", 0.378, 0, 0.8901], ["Te", "4i", 0.4418, 0, 0.2154], ["Te", "4i", 0.4668, 0, 0.534], ["Te", "4i", 0.4924, 0, 0.8546]], "relaxed_in": "optB88-vdW", "starting_structure": "a measured one from the Crystallography Open Database", "before_relaxation": {"space_group": "C2/m", "cell": {"a": 51.68, "b": 4.385, "c": 14.458, "beta": 101.48}, "sites": [["Cs", "4i", 0.0544, 0, 0.0091], ["Cs", "4i", 0.313, 0, 0.984], ["Bi", "4i", 0.015, 0, 0.2875], ["Bi", "4i", 0.0395, 0, 0.636], ["Bi", "4i", 0.1362, 0, 0.2502], ["Bi", "4i", 0.1627, 0, 0.5917], ["Bi", "4i", 0.2647, 0, 0.2411], ["Bi", "4i", 0.2876, 0, 0.5888], ["Bi", "4i", 0.3856, 0, 0.2222], ["Bi", "4i", 0.4115, 0, 0.5632], ["Te", "4i", 0.0799, 0, 0.2845], ["Te", "4i", 0.1043, 0, 0.6001], ["Te", "4i", 0.1235, 0, 0.921], ["Te", "4i", 0.202, 0, 0.2563], ["Te", "4i", 0.2249, 0, 0.5766], ["Te", "4i", 0.2396, 0, 0.9015], ["Te", "4i", 0.3245, 0, 0.2572], ["Te", "4i", 0.3467, 0, 0.5726], ["Te", "4i", 0.3772, 0, 0.891], ["Te", "4i", 0.4426, 0, 0.2194], ["Te", "4i", 0.4678, 0, 0.5388], ["Te", "4i", 0.4924, 0, 0.8594]]}}, "measured": ["Measured at an unlisted temperature: a = 51.680 Å, b = 4.385 Å, c = 14.458 Å and β = 101.48° (Lin et al., Dalton Transactions, 2016; COD 7039715). The relaxed volume is 3.9% larger. In the measured cell, the relaxed fractional coordinates put every atom within 0.08 Å of its measured place."], "notes_on_the_results": {"notes": ["Relaxed CsBi₄Te₆: space group C2/m, 44 atoms in the primitive cell, 37.90 Å³ per atom, 6.91 g/cm³", "Neighbours: Cs1 has 10 Te at 3.98 to 4.23 Å. Cs2 has 9 Te at 3.81 to 4.14 Å. Bi1 and Bi2 have 5 Te at 3.06 to 3.55 Å and 1 Bi at 3.25 Å. Bi3 and Bi5 have 6 Te at 3.02 to 3.47 Å. Bi4, Bi6, Bi7 and Bi8 have 6 Te at 3.01 to 3.42 Å. Te1 has 4 Bi (1 at 3.06, 2 at 3.11 and 1 at 3.47 Å) and 1 Cs at 3.98 Å. Te2, Te5 and Te8 have 6 Bi at 3.07 to 3.55 Å. Te3, Te6 and Te9 have 2 Bi at 3.02 Å (95° apart) and 3 Cs at 3.81 to 4.19 Å. Te4 has 4 Bi (2 at 3.14, 1 at 3.30 and 1 at 3.47 Å) and 2 Cs at 4.07 Å. Te7 has 4 Bi (3 at 3.10 and 1 at 3.33 Å) and 1 Cs at 3.93 Å. Te10 has 3 Bi (1 at 3.01 and 2 at 3.08 Å) and 2 Cs at 4.03 Å. Te11 has 5 Bi (1 at 3.05, 2 at 3.33 and 2 at 3.36 Å). Te12 has 2 Bi at 3.06 Å (93° apart) and 4 Cs (2 at 4.08 and 2 at 4.23 Å).", "DFT ends in this structure both from the starting structure and from a learned potential's guess.", "Formation energy: −0.385 eV per atom, from bcc Cs (space group Im-3m), rhombohedral Bi (space group R-3m) and trigonal Te (space group P3_121).", "Magnetism: no moments survive from a start with parallel spins.", "Band gap (optB88-vdW): 0.34 eV, indirect, from Γ to a point near k = (0.22, 0, −0.14). At their nearest, the two edges' k-points lie 0.06 Å⁻¹ apart. The least direct gap is 0.37 eV, at Γ. Spin–orbit coupling, which is left out, may narrow or close this gap. In our tests on 266 insulators with bismuth, pooled over methods from PBE and r²SCAN to hybrids and G₀W₀, it took 0.45 eV off the gap in the median, and up to 1.7. Here k is in the reciprocal axes of the conventional cell."]}, "run_times": {"this_calculation": ["The learned potential PET-MAD, first guess at the structure, which DFT may not use (44 atoms): 12 s on 4 vCPUs (AMD EPYC).", "VASP, optB88-vdW single point, 2 runs (44 atoms, 10 k-points, spin-polarised, light settings): 16 to 18 min each on 32 vCPUs (AMD EPYC).", "The learned potential PET-OMat, finite-difference Hessian to precondition DFT's relaxation, 3 runs (44 atoms): 15 to 18 s each on 4 vCPUs, summing to 50 s.", "VASP, optB88-vdW relaxation, 3 runs (44 atoms): from 68 min (10 k-points, 5 steps) to 2.8 h (40 k-points, 3 steps) on 32 vCPUs, summing to 5.9 h.", "VASP, optB88-vdW single point with band energies (44 atoms, 40 k-points, bands at 81 k-points): 2.3 h on 32 vCPUs (Intel Xeon).", "Together these used 281 vCPU-hours."]}}